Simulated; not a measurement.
{"formula": "NbWCo", "space_group": "Fddd", "property": "optical response and colour of a metal", "method": {"name": "r²SCAN", "program": "dft", "known_error": "In our tests on 21 metals, its reflectance near 633 nm missed the measured one by 4 percentage points in the median, but by 19 to 28 in copper, TiN and AuAl₂, and in an earlier test by 38 in VN."}, "notes": ["The spectrum is that of independent particles, without local fields or spin–orbit coupling. The free electrons' damping isn't calculated, but taken as 0.1 eV. The transitions between bands are smeared by 0.1 eV, and their lifetimes, which would smooth peaks and dips, are left out.", "A reflectance is a flat surface's at normal incidence, and the colour is that of its mirror reflection in daylight. They and ε are means over polarisations. The film is free-standing and has that mean ε, and the sunlight is AM1.5G. The sphere is far smaller than the wavelength, and a value for a range is a mean over photon energy.", "The lowest plasmon is taken as the first energy at which ε₁ rises through zero with an ε₂ under 2, or under 5 if that zero is sharp. The strongest peak of energy loss can lie far higher. Over 8 eV ε₁ often grazes zero, so the plasmon can be many eV wide, and another zero could have counted. Its energy hasn't been tested against measurement.", "The remaining notes are on the crystal's structure and ground state.", "r²SCAN puts the magnetic metals Cr, Fe and Co too low in energy beside many of their compounds, so one that has been made can seem unstable, most of all where that element is among its competing phases."], "values": {"unscreened_plasma_energy_of_free_electrons_eV": 2.69, "least_unscreened_plasma_energy_over_polarisations_eV": 2.11, "polarisation_of_plasmon_and_onset": "along b", "lowest_plasmon_eV": 21.32, "interband_onset_eV": null, "reflectance_percent": {"450 nm": 57, "550 nm": 58, "633 nm": 59, "650 nm": 59}, "permittivity_at_633_nm": {"ε1": 3.0, "ε2": 31}, "interband_ε2": {"0.5 eV": 107, "0.75 eV": 66, "1 eV": 54, "1.25 eV": 45, "1.5 eV": 37, "2 eV": 31, "3 eV": 22, "5 eV": 15}, "colour_CIELAB": {"L*": 81, "a*": 0, "b*": 2, "C*": 2}, "sunlight_absorbed_by_an_opaque_piece_percent": 38, "daylight_through_a_10_nm_film_percent": 14, "width_of_hyperbolic_range_eV": 0.0, "absorption_of_a_small_sphere_in_water_um2_per_um3": {"400 to 700 nm": 9.8, "700 to 1350 nm": 3.5}, "mean_interband_ε2_from_800_to_2500_nm": 57}, "structure": {"origin_choice": 2, "cell": {"a": 4.888, "b": 8.403, "c": 17.102}, "sites": [["Nb", "16g", 0.125, 0.125, 0.045], ["W", "16f", 0.125, 0.4536, 0.125], ["Co", "16g", 0.125, 0.125, 0.5017]], "relaxed_in": "r²SCAN", "starting_structure": "a calculated one from the Alexandria database"}, "ground_state": {"method": "r²SCAN", "program": "dft", "energy_above_hull_meV_per_atom": 107, "magnetic_order": "none"}, "notes_on_the_results": {"notes": ["The free electrons' plasma energy is 2.69 eV (2.7 along a, 3.1 along b and 2.1 along c). The plasmon is given for light polarised along b, where the crystal conducts best. That polarisation's ε₁ first rises through zero at 0.88 eV, but with an ε₂ of 57 that is too damped to count as a plasmon. The lowest zero that is sharp, or has little loss, is the plasmon at 21.32 eV.", "For light polarised along b, the ε₂ of the transitions between bands is already over 1 at 0.3 eV, the lowest energy that is looked at, so no onset is given. A clear window, in which it stays under 1 just above the plasmon, is looked for only where the plasmon lies under 5 eV.", "At 633 nm, by axis, ε is −0.76 + 32i along a, 3.4 + 31i along b and 6.2 + 31i along c. Depending on the polarisation, it reflects 61% along a, 59% along b and 58% along c, a contrast of 3 points.", "The absorption of a small sphere of it in water has no strong, clear peak between 0.5 and 5 eV, but rises to 35 μm² per μm³ by 5 eV. The sphere's plasmon needs ε₁ near −3.5 and a small ε₂.", "From 2.66 eV to 3.91 eV, ε₁ is negative for one polarisation and positive for another, and that is the widest of several such stretches. But to count as hyperbolic it has to be larger in size than ε₂ in both, and no such range is 0.05 eV wide. Within that stretch it comes nearest at 3.56 eV, where ε is −1.9 + 18i along a, 2.1 + 19i along b and −0.70 + 20i along c."]}, "run_times": {"this_property": ["r²SCAN single point with independent-particle optics (12 atoms, 375 k-points, 204 bands, k·p interpolation between the k-points): 4.5 min on 4 vCPUs (Intel Xeon)."]}}